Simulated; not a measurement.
{"formula": "Hf4Fe3Ru", "space_group": "P4/mmm", "property": "Bader charges", "method": {"name": "r²SCAN, with Bader's analysis of the density", "program": "our DFT code", "known_error": "In our tests on over 100 crystals, our DFT code's and VASP's mean charges of an element differed by 0.01 e in the median, and by about 0.3 e at most, in perchlorates, where our DFT code's match a calculation with all the electrons."}, "notes": ["Sites are numbered by element in the order of the structure's list, and are given only where an element's atoms differ by 0.05 e or more.", "A Bader charge is not an oxidation state: in a salt it's usually smaller, and in an alloy it also counts how the atoms share the space.", "Our own script averages the atoms' charges, and gives any maximum of the density on a bond between two like atoms of a non-metal or metalloid to those atoms.", "Electrons between the atoms, as in an electride, count as an atom's unless the density has a maximum there.", "The values leave out spin–orbit coupling.", "The remaining notes are on the crystal's structure and ground state.", "r²SCAN puts the magnetic metals Cr, Fe and Co too low in energy beside many of their compounds, so one that has been made can seem unstable, most of all where that element is among its competing phases.", "r²SCAN can give a metal moments that are too large, or that the real one lacks, and can choose the wrong order."], "structure": {"cell": {"a": 3.174, "c": 12.56}, "sites": [["Hf", "2g", 0, 0, 0.1232], ["Hf", "2g", 0, 0, 0.3697], ["Fe", "1c", 0.5, 0.5, 0], ["Fe", "2h", 0.5, 0.5, 0.2475], ["Ru", "1d", 0.5, 0.5, 0.5]], "relaxed_in": "r²SCAN", "starting_structure": "a calculated one from the Alexandria database"}, "values": {"mean_charges_e": {"Hf": 1.35, "Fe": -1.26, "Ru": -1.6}, "charges_of_unlike_sites_e": {"Hf1": 1.28, "Hf2": 1.42}, "mean_basin_volumes_Å3": {"Hf": 13.6, "Fe": 17.1, "Ru": 20.6}}, "ground_state": {"method": "r²SCAN", "program": "our DFT code", "energy_above_hull_meV_per_atom": 48, "magnetic_order": "antiferromagnetic"}, "run_times": {"this_property": ["Our DFT code, r²SCAN single point with Bader charges (16 atoms, 392 k-points, spin-polarised): 61 s on 16 vCPUs (AMD EPYC)."]}}